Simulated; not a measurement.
{"formula": "ZnIn2SnP4", "space_group": "I-42m", "property": "point defect", "of": {"defect": "Sb on Sn's site"}, "method": {"name": "HSE06 supercell at one k-point, with the atoms held where r²SCAN left them after a search in PBEsol, and corrected for its size", "program": "VASP 6.6.1, with our DFT code for the band gap and the permittivities, our DFT code for the step to the valence-band top, and pydefect 0.10.1 for the correction", "known_error": "Twenty donors' levels were 0.13 eV from measured ones on average, but the eight deeper than 0.1 eV were 0.3 off and the worst 1.2. Any check of this hybrid's levels against measurement, here or in the notes, used r²SCAN's step from the supercell's highest filled level to the valence-band top. None was repeated with the hybrid's own step, which is used here. That step is calculated in our DFT code, and is taken to be the same in VASP."}, "notes": ["Charges from +1 to −1 were calculated, in a supercell of 48 atoms whose images lie 10.8 Å apart. There, at one mean-value k-point, away from Γ, VASP relaxed eight defect structures with PBEsol, and then, with r²SCAN, the best at each charge that the defect held. A relaxation stops, often at its first step in the second functional, once it is predicted to gain under 4 meV more in the first or 8 meV in the second, and that gain is counted. One that runs out of steps may have up to 50 meV left. The size correction (after Kumagai and Oba) uses a static permittivity of 12.8.", "Only the nearest neighbours are listed, so longer bonds may be left out."], "values": {"host_band_gap_eV": 1.46, "stable_charges": [1, 0], "transition_levels": [{"charges": "+1/0", "above_valence_band_eV": 1.29, "below_conduction_band_eV": 0.17}]}, "structure": {"cell": {"a": 5.775, "c": 11.587}, "sites": [["Zn", "2a", 0, 0, 0], ["In", "4d", 0, 0.5, 0.25], ["Sn", "2b", 0, 0, 0.5], ["P", "8i", 0.2401, 0.2401, 0.1189]], "relaxed_in": "r²SCAN", "starting_structure": "a calculated one, made by putting other elements into a structure from the Materials Project or the Crystallography Open Database and relaxing it with the learned potential PET-OMat"}, "ground_state": {"method": "r²SCAN", "program": "our DFT code", "energy_above_hull_meV_per_atom": 8, "magnetic_order": "none"}, "notes_on_the_results": {"notes": ["VASP then ran HSE06 on three of the defect's structures and on the perfect cell, with the atoms held. Those are the states that were stable in r²SCAN or might become so, and the hybrid hasn't tested any other charge. The valence-band top is the perfect cell's highest level, moved by HSE06's own step from its k-point to the true top, and the gap of 1.5 eV is HSE06's by our DFT code. These values leave out spin–orbit coupling, which narrows the ground state's gap by 0.03 eV. The step from the perfect cell's highest filled level to the valence-band top is 0.49 eV, by two HSE06 runs in our DFT code on r²SCAN's structures: the perfect supercell at its one k-point, and the crystal's own cell on a k-mesh. Having only one k-point shifts that level, usually downwards through the exact exchange, and counting the step from it cancels that error.", "As the Fermi level rises through the gap, the defect's charge goes from +1 to 0. (+1/0) lies 1.29 eV above the valence-band top and 0.17 eV below the conduction-band bottom. No negative state was found to be stable in the gap (though the crossing (0/−1) lies only 0.17 eV inside the conduction band).", "Counting from the valence-band top, the study from r²SCAN's energies, in the same gap, has (+1/0) at 1.15 eV.", "At a charge of +1, it has 4 P at 2.52 Å, where Sn had 4 P at 2.53 Å. At a charge of 0, with one unpaired electron and 79% of the atoms' spin on four P and one Sb, it has 4 P at 2.60 Å, where Sn had 4 P at 2.53 Å.", "The remaining notes are on the crystal's structure and ground state.", "At its size, the gap in r²SCAN is typically 20 to 40% too narrow, by our tests, and can be under half the real one."]}, "run_times": {"this_property": ["Our DFT code, r²SCAN single point (8 atoms, 75 k-points): 7 s on 4 vCPUs (AMD EPYC).", "Our DFT code, HSE06 single point with band energies (8 atoms, 75 k-points, bands at 3 k-points): 55 s on 16 vCPUs (AMD EPYC).", "Our DFT code, r²SCAN single point with band energies (8 atoms, 5×5×5 k-mesh, bands at 4 k-points): 8 s on 4 vCPUs (AMD EPYC).", "Our DFT code, r²SCAN DFPT Γ-point phonons, permittivity and Born charges with their ground state (8 atoms, 147 k-points, 8×8×8 k-mesh for the density and further k-points of its own for the field's response): 92 s on 16 vCPUs (AMD EPYC).", "pydefect, finite-size charge corrections, 12 runs: 2 to 3 s each on 4 vCPUs (AMD EPYC), summing to 33 s.", "Our DFT code, HSE06 single point of the perfect supercell for the step to the valence-band top (48 atoms, 1 k-point): 40 s on 16 vCPUs (Intel Xeon).", "Our DFT code, HSE06 single point with band edges for the step to the valence-band top (8 atoms, 125 k-points): 26 s on 16 vCPUs (Intel Xeon).", "Its runs, timed or not, include those on the perfect crystal, and the semilocal search for the defect's structures."]}}